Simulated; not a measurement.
{"what": "The passage of one V atom through monolayer 1H-MoSe₂ with two Se vacancies, one in each face and as close as they can be.", "series": ["Metals through monolayer 1H-MoSe₂ with two Se vacancies, one in each face and as close as they can be (the metal changes)", "V through openings in monolayer 1H-MoSe₂ (the opening changes)", "V through sheets with two chalcogen vacancies, one in each face and as close as they can be (the sheet changes)"], "method": "Plane-wave PAW DFT in our DFT code, with a smooth cutoff about 450 eV, Gaussian smearing of 0.01 eV, a dipole correction and a search for lower electronic states at each minimum and top. Structures, and every value that names no other method, are from r²SCAN+rVV10 on Γ alone, at its own lattice constant. The values of HSE06+rVV10, rev-vdW-DF2, RPBE are single points at those structures, and not their own minima or saddles. HSE06's rVV10 has our DFT code's own fitted damping. RPBE has no dispersion. Each value under energies includes the change that r²SCAN+rVV10 gave on a Γ-centred 3×3 k-mesh. The periodic cell is neutral, with one guest, and the sheet free-standing, with no substrate, metal film or field. Energies are static, with no zero-point or thermal terms, and with collinear spin and no spin–orbit coupling.", "search": "The learned potential PET-MAD-S 1.6 proposed the structures: it dropped the atom on up to ten spots of each face (or of one, where they're alike) and put it at 16 random places in the sheet, all within 2.5 Å of the defect's middle, and relaxed 12 ways through, of which 2 had their minima relaxed in DFT. The minima and tops given here were then relaxed in r²SCAN+rVV10, with every atom free and the cell fixed, the tops by a climbing elastic band. The atom was also dropped into the widest channel in r²SCAN+rVV10 itself. The path is the lowest over all those hops, which may be joined through copies by symmetry. Hops that looked far lower than the highest weren't climbed. No path was tried on which the atom stays behind in place of one of the sheet's, so a lower route may exist. The landings and the path were chosen on the coarser k-mesh. In choosing the deepest minimum, two more within 0.15 eV of the lowest were also compared on the finer one.", "lab_check": "The barriers are unchecked, as we found no measured one for a metal's passage through a known opening. Against related measurements, mostly on supported sheets or bulk crystals, r²SCAN+rVV10 missed two of our marks. Taking a top under the free atom's energy plus 0.3 eV as passable, it gave 4 of 5 reported outcomes (3 of them inferred with DFT's help), but not the only one that was blocked, Au at bilayer silica. For K on graphene it gave a binding 46% (0.46 eV) stronger, and a height just over 7% lower, than those on graphite, against marks of 25% and 7%. It met our marks on 6 bond lengths in graphene's holes (1.2% off on average; 4 are EXAFS fits of N-doped carbon powders) and on adatoms' sites and magnetism (5 of 6 right, but not Co's site).", "known_errors": "The search can miss a lower path or minimum. A second one, with other random starts and twice the effort, moved 5 of 58 random cases' barriers by over 0.1 eV: one down by 0.4 eV (53%), and four up by 8 to 14%. Another learned potential led DFT to a barrier over 0.1 eV lower in 2 of 27 (by 4 to 5%), and to such a deeper minimum in 1 of 28 (by 7% of its binding). Cells about twice as large moved 10 barriers by 0.05 eV on average (1.5% of their mean, but 45% of the smallest), and their binding energies by up to 7%, though the cases that depend most on the k-mesh weren't among them. In 4 cases VASP, on the same structures, differed by up to 0.02 eV in the barrier (at most 8%) and up to 0.13 eV in the binding energy (29% of that one).", "definitions": "A minimum counts if the guest has pulled none of the sheet's atoms from its place and lies within 3.3 Å of the defect's axis, or else only where no other was found. A landing is the lowest such one that an atom dropped from that side relaxed into, which can lie within the sheet, or at which the proposed paths stopped at over 2.2 Å from the middle on that side, if the way from there has the same top. A barrier is the path's top over that landing, so it leaves out the energy to get away again afterwards. The binding energy is the free atom's and the empty sheet's, less that of the deepest minimum that counts, which needn't lie on the path. A height is over the sheet's middle plane, as that lies about the atom. The solid metal is bcc V.", "empty_sheet": {"cell": "Mo27Se52", "unstrained_lattice_constant_A": 3.304, "faces_are_alike": true, "widest_straight_channel_radius_to_the_nuclei_A": 1.78, "cell_moment_muB": {"r²SCAN+rVV10": 0.0, "HSE06+rVV10": 0.0, "rev-vdW-DF2": 0.0, "RPBE": 0.0}, "highest_filled_and_lowest_empty_level_from_the_upper_vacuum_eV": {"r²SCAN+rVV10": [-5.6, -4.43], "HSE06+rVV10": [-5.84, -4.25]}, "about": "This is the lowest form that was found from starts near the plain cut. One whose atoms have hopped to other sites could be lower.", "largest_move_as_the_opening_relaxed_A": 0.28}, "free_atom_moment_muB": {"r²SCAN+rVV10": 5.0, "HSE06+rVV10": 5.0, "rev-vdW-DF2": 5.0, "RPBE": 5.0}, "outcome": "In r²SCAN+rVV10 the opening holds the atom 1.8 eV more tightly than the perfect sheet does, so getting away costs more than passing.", "energies": {"barrier_from_above_eV": {"r²SCAN+rVV10": 1.55, "HSE06+rVV10": 1.84, "rev-vdW-DF2": 1.36, "RPBE": 1.59}, "binding_energy_eV": {"r²SCAN+rVV10": 3.74, "HSE06+rVV10": 3.6, "rev-vdW-DF2": 4.13, "RPBE": 3.37}, "top_over_the_free_atom_eV": {"r²SCAN+rVV10": -2.2, "HSE06+rVV10": -1.76, "rev-vdW-DF2": -2.77, "RPBE": -1.78}, "deepest_minimum_over_the_solid_metal_eV": {"r²SCAN+rVV10": 1.17}, "top_over_the_solid_metal_eV": {"r²SCAN+rVV10": 2.72}, "deepest_minimum_over_an_adatom_on_the_perfect_sheet_eV": {"r²SCAN+rVV10": -1.77, "HSE06+rVV10": -1.99, "rev-vdW-DF2": -1.97, "RPBE": -1.81}, "top_over_an_adatom_on_the_perfect_sheet_eV": {"r²SCAN+rVV10": -0.22, "HSE06+rVV10": -0.16, "rev-vdW-DF2": -0.61, "RPBE": -0.23}}, "agreement": {"barrier_from_above": "The 4 functionals span 0.48 eV (31% of r²SCAN+rVV10's value), and agree on the sign.", "binding_energy": "The 4 functionals span 0.76 eV (20% of r²SCAN+rVV10's value), and agree on the sign.", "top_over_the_free_atom": "The 4 functionals span 1.01 eV (46% of r²SCAN+rVV10's value), and agree on the sign."}, "rates": {"about": "log₁₀ of the passages a second of an atom at the upper landing, by Arrhenius's law with an assumed, and not calculated, attempt frequency of 10¹³ per second. It leaves out getting away on the far side, and the atom's leaving by easier ways.", "at_100_C": {"r²SCAN+rVV10": -7.9, "HSE06+rVV10": -11.9, "rev-vdW-DF2": -5.4, "RPBE": -8.5, "spread_in_decades": 6.5}, "at_400_C": {"r²SCAN+rVV10": 1.4, "HSE06+rVV10": -0.8, "rev-vdW-DF2": 2.8, "RPBE": 1.1, "spread_in_decades": 3.6}}, "landing_from_above": {"height_A": 1.78, "nearest_neighbours_A": {"Mo": [2.49, 2.49, 2.53]}, "guest_hirshfeld_moment_muB": 1.41, "guest_bader_charge_e": 0.82, "largest_move_of_a_sheet_atom_A": 0.13, "cell_moment_muB": {"r²SCAN+rVV10": 1.0, "HSE06+rVV10": 1.0, "rev-vdW-DF2": 1.0, "RPBE": 1.0}, "highest_filled_and_lowest_empty_level_from_the_upper_vacuum_eV": {"r²SCAN+rVV10": [-5.05, -4.2], "HSE06+rVV10": [-5.51, -3.98]}}, "top_of_the_path": {"height_A": 0.06, "nearest_neighbours_A": {"Mo": [2.13, 2.77, 2.87, 3.07], "Se": [2.34, 2.34, 2.51, 2.69]}, "guest_hirshfeld_moment_muB": 0.67, "guest_bader_charge_e": 1.04, "sheet_bonds_opened": ["Mo–Mo from 2.82 to 3.49 Å", "Mo–Se from 2.53 to 4.08 Å", "Mo–Se from 2.53 to 3.69 Å"], "largest_move_of_a_sheet_atom_A": 1.23, "cell_moment_muB": {"r²SCAN+rVV10": 1.0, "HSE06+rVV10": 1.0, "rev-vdW-DF2": 1.0, "RPBE": 1.0}, "highest_filled_and_lowest_empty_level_from_the_upper_vacuum_eV": {"r²SCAN+rVV10": [-5.24, -4.79], "HSE06+rVV10": [-5.63, -4.66]}, "energy_of_bending_the_sheet_alone_eV": 4.89}, "path": {"about": "From above to below, in r²SCAN+rVV10, without the finer mesh. Energies count from the landing from above, and the images' include the smearing's entropy.", "steps": [{"minimum_eV": 0.0, "height_A": 1.78, "nearest_neighbours_A": {"Mo": [2.49, 2.49, 2.53]}}, {"hop": "climbed", "top_eV": 0.05, "images_height_A": [1.78, 1.77, 1.72, 1.63, 1.57], "images_eV": [0.0, 0.01, 0.03, 0.05, 0.03], "images_cell_moment_muB": [1.0, 1.0, 1.0, 1.0, 1.0]}, {"minimum_eV": 0.03, "height_A": 1.57, "nearest_neighbours_A": {"Mo": [2.38, 2.38, 2.52], "Se": [2.86, 2.86]}}, {"hop": "climbed", "top_eV": 1.28, "images_height_A": [1.57, 1.87, 1.92, 1.8, 1.62, 1.61], "images_eV": [0.03, 0.54, 1.06, 1.19, 1.28, 1.07], "images_cell_moment_muB": [1.0, 1.0, 1.0, 1.0, 1.0, 1.0]}, {"minimum_eV": 1.07, "height_A": 1.61, "nearest_neighbours_A": {"Mo": [2.03, 2.9, 3.09, 3.23], "Se": [2.42, 2.52, 2.69]}}, {"hop": "climbed", "top_eV": 1.46, "images_height_A": [1.61, 1.34, 0.47, 0.23, 0.24], "images_eV": [1.07, 1.46, 0.96, 0.49, 0.09], "images_cell_moment_muB": [1.0, 1.0, 1.0, 1.0, 1.0]}, {"minimum_eV": 0.09, "height_A": 0.24, "nearest_neighbours_A": {"Mo": [2.34, 3.15, 3.19, 3.2], "Se": [2.45, 2.45, 2.46, 2.51]}}, {"hop": "climbed", "top_eV": 1.55, "images_height_A": [0.24, 0.24, 0.17, 0.06, -0.0], "images_eV": [0.09, 0.22, 1.0, 1.55, 1.34], "images_cell_moment_muB": [1.0, 1.0, 1.0, 1.0, 1.0]}, {"minimum_eV": 1.34, "height_A": -0.0, "nearest_neighbours_A": {"Mo": [2.14, 2.77, 2.82, 3.1], "Se": [2.33, 2.33, 2.63, 2.63]}}, {"hop": "climbed", "top_eV": 1.55, "images_height_A": [-0.0, -0.06, -0.2, -0.24, -0.24], "images_eV": [1.34, 1.55, 0.7, 0.09, 0.09], "images_cell_moment_muB": [1.0, 1.0, 1.0, 1.0, 1.0]}, {"minimum_eV": 0.09, "height_A": -0.24, "nearest_neighbours_A": {"Mo": [2.34, 3.15, 3.19, 3.2], "Se": [2.45, 2.45, 2.46, 2.51]}}, {"hop": "climbed", "top_eV": 1.46, "images_height_A": [-0.24, -0.28, -0.4, -1.34, -1.61], "images_eV": [0.09, 0.13, 0.93, 1.46, 1.07], "images_cell_moment_muB": [1.0, 1.0, 1.0, 1.0, 1.0]}, {"minimum_eV": 1.07, "height_A": -1.61, "nearest_neighbours_A": {"Mo": [2.03, 2.9, 3.09, 3.23], "Se": [2.42, 2.52, 2.69]}}, {"hop": "climbed", "top_eV": 1.28, "images_height_A": [-1.61, -1.62, -1.83, -1.91, -1.77, -1.7, -1.57], "images_eV": [1.07, 1.28, 1.18, 1.08, 0.69, 0.05, 0.03], "images_cell_moment_muB": [1.0, 1.0, 1.0, 1.0, 1.0, 1.0, 1.0]}, {"minimum_eV": 0.03, "height_A": -1.57, "nearest_neighbours_A": {"Mo": [2.38, 2.38, 2.52], "Se": [2.86, 2.86]}}, {"hop": "a copy of another by symmetry", "top_eV": 0.05, "images_height_A": [-1.57, -1.63, -1.72, -1.77, -1.78], "images_eV": [0.03, 0.05, 0.03, 0.01, 0.0], "images_cell_moment_muB": [1.0, 1.0, 1.0, 1.0, 1.0]}, {"minimum_eV": 0.0, "height_A": -1.78, "nearest_neighbours_A": {"Mo": [2.49, 2.49, 2.53]}}], "crosses_this_far_from_the_axis_A": 2.5, "higher_paths_tops_eV": [1.6]}, "structures": {"about": "Cartesian positions in Å, from r²SCAN+rVV10, of the guest and of 24 of the sheet's atoms about its way.", "cell": [[14.866, 8.583, 0.0], [-14.866, 8.583, 0.0], [0.0, 0.0, 17.0]], "empty": ["Mo 3.24 -1.87 0.00", "Mo 1.41 0.81 0.00", "Se 3.15 0.02 1.65", "Se 3.15 0.02 -1.65", "Mo -1.41 0.81 0.00", "Se -1.59 2.72 1.65", "Se -1.59 2.72 -1.65", "Mo 0.00 3.74 0.00", "Se 1.59 2.72 1.65", "Se 1.59 2.72 -1.65", "Mo -1.62 -4.72 0.00", "Se 0.00 -5.70 1.66", "Se 0.00 -5.70 -1.66", "Mo -3.24 -1.87 0.00", "Se -1.56 -2.74 1.65", "Se -1.56 -2.74 -1.65", "Mo 1.62 -4.72 0.00", "Mo 0.00 -1.63 0.00", "Se 1.56 -2.74 1.65", "Se 1.56 -2.74 -1.65", "Se -4.92 -2.84 1.65", "Se -4.92 -2.84 -1.65", "Se -3.15 0.02 1.65", "Se -3.15 0.02 -1.65"], "landing_from_above": ["V -0.05 -0.03 1.76", "Mo 3.27 -1.88 -0.01", "Mo 1.51 0.87 -0.02", "Se 3.18 0.01 1.66", "Se 3.22 -0.01 -1.68", "Mo -1.52 0.87 -0.04", "Se -1.60 2.75 1.64", "Se -1.60 2.81 -1.68", "Mo 0.01 3.77 -0.01", "Se 1.59 2.75 1.66", "Se 1.60 2.79 -1.68", "Mo -1.63 -4.72 0.00", "Se 0.00 -5.70 1.65", "Se 0.00 -5.70 -1.65", "Mo -3.28 -1.89 -0.01", "Se -1.59 -2.74 1.65", "Se -1.63 -2.79 -1.69", "Mo 1.63 -4.73 0.00", "Mo -0.01 -1.75 -0.04", "Se 1.58 -2.76 1.64", "Se 1.63 -2.79 -1.68", "Se -4.94 -2.85 1.65", "Se -4.95 -2.86 -1.65", "Se -3.17 0.00 1.65", "Se -3.23 -0.02 -1.69"], "top_of_the_path": ["V -0.52 -2.43 -0.03", "Mo 3.33 -1.80 -0.08", "Mo 1.90 1.14 -0.04", "Se 3.38 0.04 1.66", "Se 3.40 0.09 -1.77", "Mo -1.56 0.77 0.07", "Se -1.56 2.71 1.67", "Se -1.56 2.67 -1.60", "Mo 0.06 3.75 0.03", "Se 1.71 2.89 1.73", "Se 1.70 2.95 -1.71", "Mo -1.78 -4.90 0.00", "Se -0.04 -5.71 1.65", "Se -0.05 -5.75 -1.64", "Mo -3.37 -2.00 0.00", "Se -1.86 -3.02 1.79", "Se -1.90 -3.06 -1.81", "Mo 1.56 -4.68 -0.02", "Mo 0.55 -0.64 -0.48", "Se 1.47 -2.55 1.50", "Se 1.54 -2.72 -1.73", "Se -5.03 -2.91 1.66", "Se -5.04 -2.91 -1.64", "Se -3.25 -0.10 1.69", "Se -3.21 -0.06 -1.62"]}, "run_times": ["relaxation with r²SCAN+rVV10 in our DFT code (3 atoms): 7 s on 8 vCPUs (AMD EPYC).", "starting structures, relaxed by the learned potential PET-MAD-S 1.6 (79 atoms): 41 s on 4 vCPUs (AMD EPYC).", "r²SCAN+rVV10 relaxations in our DFT code, with searches for lower electronic states, 24 runs (79 to 80 atoms): 153 to 6,543 s each on 16 vCPUs (AMD EPYC, Intel Xeon).", "a search for resting places and paths, by the learned potential PET-MAD-S 1.6 (80 atoms): 1,318 s on 8 vCPUs (AMD EPYC).", "r²SCAN+rVV10 climbing elastic band in our DFT code, with a search for lower electronic states at its top, 8 runs (80 atoms): 1,655 to 9,336 s each on 16 vCPUs (Intel Xeon).", "single points in our DFT code, with searches for lower electronic states, by r²SCAN+rVV10, rev-vdW-DF2, RPBE, 6 runs (1 to 80 atoms): 73 to 2,094 s each on 16 vCPUs (AMD EPYC, AMD EPYC 9755, Intel Xeon).", "HSE06+rVV10 single point in our DFT code, started from r²SCAN+rVV10's, with searches for lower electronic states, 2 runs (80 atoms): 40 to 68 s each on one H100.", "single points in our DFT code, with searches for lower electronic states, by r²SCAN+rVV10 (79 atoms): 1,086 s on 16 vCPUs (Intel Xeon).", "HSE06+rVV10 single point in our DFT code, started from r²SCAN+rVV10's, with searches for lower electronic states, 2 runs (1 to 79 atoms): 24 to 49 s each on one H200.", "r²SCAN+rVV10 relaxation of the solid metal in our DFT code (1 atoms): 11 s on 8 vCPUs (AMD EPYC)."]}